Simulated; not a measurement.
{"formula": "Ti5Nb", "space_group": "Amm2", "property": "relaxed structure and formation energy", "method": {"name": "r²SCAN", "program": "dft", "known_error": "On alloys and other crystals with few anions or none in our tests, it missed measured formation enthalpies by 0.05 eV per atom and volumes by 1.5% on average. Its competing phases and elements may have used any of our builds. Put on one zero, their energies agreed within 0.13 meV per atom in nine of ten, but about one magnetic run in fifty ended in another state."}, "notes": ["DFT took every step of the relaxation. No distortion of lower symmetry was looked for, except any that an order of spins or orbitals brings, so the crystal may be unstable against one.", "The hull is built from a list of measured and predicted phases of these elements, in the same method. Most of those were relaxed by a learned potential and then loosely by DFT, which in a few left the potential's cell as it was.", "In our tests the cohesive energies of 22 transition metals missed by 0.4 eV per atom on average, and a compound carries its elements' errors in proportion.", "The states at the Fermi level are averaged over about 0.1 eV.", "A label such as Ti1 counts that element's sites, in the structure's order.", "The formation energy is relative to ω-Ti (lower in r²SCAN than its usual form) and bcc Nb."], "caution": "Some of these results are doubtful; see the notes after them.", "values": {"formation_energy_eV_per_atom": 0.066, "energy_above_hull_meV_per_atom": 66, "cohesive_energy_eV_per_atom": 4.91, "band_gap_eV": 0.0, "states_at_fermi_level_per_eV_per_atom": 1.06, "unenhanced_sommerfeld_coefficient_mJ_per_K2_per_mol_of_atoms": 2.5, "density_g_per_cm3": 5.24, "volume_Å3_per_atom": 17.55, "magnetic_order": "antiferromagnetic", "kind_of_order_is_decided_in_this_method": true, "net_moment_μB_per_formula_unit": 0.0, "dimensions_of_bonding": 3, "is_polar": true, "nearest_neighbours_Å": {"Ti–Nb": 2.79, "Ti–Ti": 2.8}, "neighbours": {"Ti1": "4 Nb at 2.79 Å and 8 Ti at 2.87 to 3.29 Å", "Ti2": "12 Ti at 2.80 to 3.29 Å", "Ti3": "10 Ti (8 at 2.80 to 2.91 and 2 at 3.29 Å) and 2 Nb at 2.98 Å", "Ti4": "10 Ti at 2.80 to 3.29 Å and 2 Nb at 2.92 Å", "Ti5": "10 Ti at 2.80 to 3.29 Å and 2 Nb at 2.87 Å", "Nb": "10 Ti at 2.79 to 2.98 Å and 2 Nb at 3.29 Å"}, "lowest_mixture_of_other_formulas": [{"formula": "Ti", "share_of_atoms": 0.833}, {"formula": "Nb", "share_of_atoms": 0.167}], "energy_above_that_mixture_meV_per_atom": 66, "lower_form_from_a_second_start": {"space_group": "Amm2", "cell": {"a": 4.693, "b": 2.806, "c": 15.945}, "sites": [["Ti", "2a", 0, 0, 0], ["Ti", "2a", 0, 0, 0.3367], ["Ti", "2a", 0, 0, 0.6697], ["Ti", "2b", 0.5, 0, 0.2438], ["Ti", "2b", 0.5, 0, 0.9074], ["Nb", "2b", 0.5, 0, 0.5812]]}}, "structure": {"cell": {"a": 4.449, "b": 3.293, "c": 14.373}, "sites": [["Ti", "2a", 0, 0, 0], ["Ti", "2a", 0, 0, 0.331], ["Ti", "2a", 0, 0, 0.664], ["Ti", "2b", 0.5, 0, 0.1943], ["Ti", "2b", 0.5, 0, 0.8627], ["Nb", "2b", 0.5, 0, 0.5263]], "relaxed_in": "r²SCAN", "before_relaxation": {"source": "a calculated one from the Alexandria database", "space_group": "Amm2", "cell": {"a": 4.448, "b": 3.26, "c": 14.423}, "sites": [["Ti", "2a", 0, 0, 0], ["Ti", "2a", 0, 0, 0.3318], ["Ti", "2a", 0, 0, 0.665], ["Ti", "2b", 0.5, 0, 0.2017], ["Ti", "2b", 0.5, 0, 0.8687], ["Nb", "2b", 0.5, 0, 0.5329]]}}, "notes_on_the_results": {"notes": ["Started from a learned potential's guess instead, DFT relaxes the crystal into another form, with space group Amm2 and 17.50 Å³ per atom, which is 7 meV per atom lower, and which the energy above the hull doesn't count. That form is antiferromagnetic, with moments of up to 0.49 μB within atomic spheres.", "Neighbours in that form: Ti1 has 8 Ti at 2.77 to 3.05 Å and 4 Nb at 3.02 Å [anticuboctahedron]. Ti2 has 12 Ti at 2.77 to 3.01 Å [anticuboctahedron]. Ti3 has 2 Nb at 2.74 Å and 10 Ti at 2.81 to 3.05 Å [anticuboctahedron]. Ti4 has 10 Ti at 2.77 to 2.98 Å and 2 Nb at 2.95 Å [anticuboctahedron]. Ti5 has 10 Ti (2 at 2.77, 2 at 2.81 and 6 at 2.96 Å) and 2 Nb at 3.11 Å [anticuboctahedron]. Nb has 10 Ti at 2.74 to 3.11 Å and 2 Nb at 2.81 Å [anticuboctahedron].", "The other values and the later notes are of the crystal, and not of that form.", "Another structure of this formula, one from OQMD in space group P-62m, lies 7 meV per atom above the crystal.", "Only some starts reach its moments, and DFT often gives such a metal moments that the real one lacks, so this one's may not be real.", "In its magnetic order, a distortion strains the crystal by up to 0.3% and shifts atoms by up to 0.03 Å, which is averaged out in the structure that is given."]}, "run_times": {"relaxation_and_ground_state": ["The learned potential PET-MAD, first guess at the structure, which DFT may not use (6 atoms): 11 s on 4 vCPUs (AMD EPYC).", "r²SCAN single point, 2 runs (6 atoms, 135 k-points, spin-polarised): 62 s to 2.5 min each on 4 vCPUs (AMD EPYC).", "r²SCAN single point, 12 runs (12 atoms, spin-polarised, light settings): from 24 s (180 k-points) to 1.9 min (200 k-points) on 16 vCPUs, summing to 14 min.", "r²SCAN relaxation, 7 runs: from 20 s (6 atoms, 900 k-points, 6 steps) to 59 s (12 atoms, 180 k-points, spin-polarised, 8 steps) on 16 vCPUs, summing to 4.4 min.", "r²SCAN relaxation, 3 runs (6 atoms): from 29 s (360 k-points, 5 steps) to 36 s (400 k-points, 6 steps) on 4 vCPUs (Intel Xeon), summing to 1.7 min.", "r²SCAN single point, 48 runs: from 13 s (6 atoms, 336 k-points, light settings) to 1.8 min (12 atoms, 168 k-points, spin-polarised, light settings) on 4 vCPUs, summing to 25 min.", "r²SCAN single point, 21 runs (spin-polarised): from 11 s (12 atoms, 200 k-points, light settings) to 49 s (12 atoms, 225 k-points, light settings) on 16 vCPUs, summing to 9.8 min.", "r²SCAN single point with band energies (12 atoms, 480 k-points, bands at 312 k-points, spin-polarised): 88 s on 16 vCPUs (AMD EPYC).", "Together these used 9.9 vCPU-hours."]}}